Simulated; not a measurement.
{"formula": "Mg3TeO6", "space_group": "R3", "property": "point defect", "of": {"defect": "interstitial O"}, "method": {"name": "r²SCAN supercell at one k-point, searched from several starting structures in PBEsol, relaxed in VASP, given its energies by single points in our DFT code, corrected for its size, and set against HSE06's band edges", "program": "VASP 6.6.1 for the supercells' structures, with our DFT code for their energies, our DFT code for the band edges and the permittivity, and pydefect 0.10.1 for the correction", "known_error": "This sort of defect wasn't checked systematically, but donors' levels deeper than 0.1 eV were 0.4 eV from measured ones on average, and anion vacancies' 0.6 eV; formation energies were 0.5 eV off for Schottky and Frenkel pairs, nearly all in halides, and a like calculation of neutral oxygen vacancies was 0.8 eV off. All those tests but the oxygen vacancies' had VASP's energies for the supercells, and not our DFT code's. The cells weren't relaxed again in our DFT code, which would usually change the energies only slightly. A capture's relaxation and emission peak are more sensitive to that."}, "notes": ["Charges from +2 to −2 were calculated, in a supercell of 80 atoms whose images lie 10.3 Å apart. There, at one mean-value k-point, away from Γ, VASP relaxed 20 defect structures with PBEsol, and then, with r²SCAN, the best at each charge that the defect held. A relaxation stops, often at its first step in the second functional, once it is predicted to gain under 4 meV more in the first or 8 meV in the second, and that gain is counted. One that runs out of steps may have up to 50 meV left. The size correction (after Kumagai and Oba) uses a static permittivity of 8.3 to 10.4 by axis.", "O₂ is taken as no richer than at 1000 K and 1 bar, and all else is at 0 K.", "The remaining notes are on the crystal's structure and ground state.", "The gap in r²SCAN is typically 20 to 30% too narrow, by our tests."], "caution": "Some of these results are doubtful; see the notes after them.", "structure": {"cell": {"a": 5.146, "c": 13.839}, "sites": [["Mg", "3a", 0, 0, 0], ["Mg", "3a", 0, 0, 0.2104], ["Mg", "3a", 0, 0, 0.4938], ["Te", "3a", 0, 0, 0.6991], ["O", "9b", 0.0352, 0.6983, 0.7698], ["O", "9b", 0.0451, 0.372, 0.2761]], "relaxed_in": "r²SCAN", "starting_structure": "a calculated one from the Open Quantum Materials Database"}, "values": {"host_band_gap_eV": 5.04, "stable_charges": [2, 1, 0, -1, -2], "transition_levels": [{"charges": "+2/+1", "above_valence_band_eV": 0.76, "below_conduction_band_eV": 4.27}, {"charges": "+1/0", "above_valence_band_eV": 1.4, "below_conduction_band_eV": 3.64}, {"charges": "0/-1", "above_valence_band_eV": 4.24, "below_conduction_band_eV": 0.8}, {"charges": "-1/-2", "above_valence_band_eV": 4.44, "below_conduction_band_eV": 0.59}], "formation_energy_with_fermi_level_at_valence_band_top_eV": {"+2": 1.27, "+1": 2.03, "0": 3.43, "-1": 7.67, "-2": 12.11}, "formation_energy_with_fermi_level_in_mid_gap_eV": 3.43, "growth_for_these_energies": {"favours_the_defect": "most", "chemical_potentials_from_elements_at_0_K_eV": {"O": -1.1}, "in_equilibrium_with": ["O₂ gas at 1000 K and 1 bar"]}, "opposite_growth": {"chemical_potentials_from_elements_at_0_K_eV": {"O": -1.81}, "in_equilibrium_with": ["elemental Te", "solid MgO from the Materials Project"], "adds_to_formation_energy_eV": 0.71}, "unpaired_electrons": {"+2": null, "+1": 1, "0": 0, "-1": 1, "-2": 0}, "capture_of_a_carrier": {"charge_before": 1, "captures": "electron", "zero_phonon_line_eV": 3.64, "relaxation_energy_eV": 1.3, "mean_phonon_energy_meV": 62, "huang_rhys_factor": 20.9, "classical_barrier_to_nonradiative_capture_eV": 1.05, "emission_peak_if_radiative_eV": 2.34, "emission_width_at_300_K_eV": 0.73}}, "ground_state": {"method": "r²SCAN", "program": "our DFT code", "energy_above_hull_meV_per_atom": 10, "magnetic_order": "none"}, "notes_on_the_results": {"notes": ["Aligned by the mean electrostatic potential, HSE06's valence-band top lies 0.87 eV below r²SCAN's, and its conduction-band bottom 0.28 eV above r²SCAN's, whose gap is 3.89 eV with the supercell's settings. These values leave out spin–orbit coupling, which hardly changes the ground state's gap. Unless it is said below, a deep level stays put while those edges move, so its depth changes by that edge's shift.", "The formation energies and levels are from single points in our DFT code with r²SCAN, at the same k-point, on the structures that VASP relaxed: the perfect cell's and the defect's at charges of +2, +1, 0, −1 and −2. The elements' energies are our DFT code's too, as the chemical potentials are. The structures, the spins, the orbitals that decide which states count and the relaxation that follows a capture are VASP's. So are r²SCAN's own gap and band edges above, and the energy by which the perfect crystal traps a carrier, which therefore compares only roughly with the energies here.", "At a charge of −2, it has 3 Mg at 1.91 to 2.18 Å, 1 Te at 2.00 Å and 2 O at 2.20 to 2.32 Å. At a charge of −1, with one unpaired electron and 87% of the atoms' spin on two O, it has 1 Te at 1.92 Å, 2 O at 2.03 to 2.30 Å and 3 Mg at 2.07 to 2.26 Å, and one O atom has moved 0.9 Å away from it. At a charge of 0, it has 1 O at 1.50 Å, and one O atom has moved 0.8 Å away from it. At a charge of +1, with one unpaired electron and 74% of the atoms' spin on two O, it has 1 O at 1.44 Å. At a charge of +2, with two unpaired electrons and 60% of the atoms' spin on two O, it has 1 O at 1.33 Å.", "From its element at 0 K, whatever else that would form, it costs 1.10 eV less.", "At a charge of +1 the defect can capture an electron from the conduction-band bottom, which frees 3.64 eV. The atoms then move, by 2.2 amu^½ Å in mass-weighted distance, and give 1.30 eV to phonons, so the emission peaks at 2.34 eV. Of that relaxation, 0.40 eV is the correction for the cell's size, mostly for the ions' polarisation beyond it. The motion and its forces are only those within the cell. By the forces that set off that motion, the phonons' mean energy is 62 meV, and so the Huang–Rhys factor is 21. That makes the band 0.67 eV wide at half its height in the cold, and 0.73 eV at 300 K. The two states' parabolas cross 1.1 eV up, which is the classical barrier to capture without light. Any error in HSE06's gap passes into these energies. Stiff modes rule the phonons' mean energy, so the Huang–Rhys factor is a lower bound. The electron is taken from its band's edge, though by this method it first traps itself in this crystal, by 0.63 eV, which would lower the zero-phonon line by as much. In our tests in GaN, this method's emission peaks were 0.15 to 0.9 eV too low.", "The spin isn't settled, since with no unpaired electrons the charge of +2 lies only about 0.03 eV higher than with two.", "The level (+2/+1) lies inside r²SCAN's own valence band, and would leave the gap if it moved with that edge to HSE06's. By this method, the last hole at a charge of +2 is bound hardly more deeply, if at all, than one that traps itself in the perfect crystal, which gains 0.99 eV with its self-interaction avoided. So it may belong or pass to the host, and that charge may not be stable. By this method, the last electron at a charge of −2 is bound hardly more deeply, if at all, than one that traps itself in the perfect crystal, which gains 0.63 eV with its self-interaction avoided. So it may belong or pass to the host, and that charge may not be stable. The charge −1 is stable by only 0.10 eV, which is within this method's error, so it may not be stable at all. Each charge's spin was chosen at a k-point that splits degenerate levels, and in PBEsol unless another came close there, so a higher one may be the true one. Only its likeliest places were calculated, so a lower one may have been missed. Only the nearest neighbours are listed, so longer bonds may be left out. HSE06 often makes so wide a gap too narrow, by a few tenths of an eV or, in the widest, by over 2 eV, so levels may lie further from one edge or both than is given, and one just inside the true gap may be missed. The edges' error also passes into the formation energies of charged states, and of those with a shallow or localised carrier.", "The remaining notes are on the crystal's structure and ground state.", "The crystal lies 10 meV per atom above another structure of this formula, one from the Materials Project in space group R-3."]}, "run_times": {"this_property": ["Our DFT code, r²SCAN single point (10 atoms, 98 k-points): 8 s on 4 vCPUs (Intel Xeon).", "Our DFT code, HSE06 single point with band energies (10 atoms, 4×4×4 k-mesh, bands at 2 k-points): 26 s on 16 vCPUs (Intel Xeon).", "Our DFT code, r²SCAN single point with band energies (10 atoms, 6×6×6 k-mesh, bands at 4 k-points): 10 s on 4 vCPUs (Intel Xeon).", "Our DFT code, r²SCAN DFPT Γ-point phonons, permittivity and Born charges with their ground state (10 atoms, 98 k-points, further k-points of its own for the field's response): 26 s on 16 vCPUs (Intel Xeon).", "pydefect, finite-size charge corrections, 19 runs: 2 to 4 s each on 4 vCPUs, summing to 46 s.", "Our DFT code, r²SCAN single point, 6 runs (1 k-point): from 20 s (81 atoms, charged cell) to 40 s (81 atoms, spin-polarised, charged cell) on 4 vCPUs (Intel Xeon), summing to 2.9 min.", "Its runs, timed or not, include those on the perfect crystal, and any on an element, but not those behind its hull of competing phases."]}}